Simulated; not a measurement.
{"formula": "Ba3SrAu3", "space_group": "P2_1/m", "property": "Mössbauer parameters", "of": {"nucleus": "197Au"}, "method": {"name": "r²SCAN", "program": "dft", "known_error": "Those of linear gold(I) were 11 to 38% too small, and those of square-planar gold(III) up to 1.9 mm/s off, most of all where the measured one is near zero."}, "notes": ["Spin–orbit coupling is left out, which can move the gradients at and beside Au. In our tests it moved some heavy elements' by next to nothing, and Bi's in Bi₂Se₃ by over half.", "The line was fitted to shifts from −1.47 to +2.45 mm/s, so one outside that range may be further off."], "caution": "Some of these results are doubtful; see the notes after them.", "values": {"sites": {"Au1": {"isomer_shift_mm_per_s": null, "quadrupole_splitting_mm_per_s": 0.36, "Vzz_1e21_V_per_m2": 3.26, "asymmetry": 0.48, "Vzz_axis": "at 15° to its shortest bond (to Sr)"}, "Au2": {"isomer_shift_mm_per_s": null, "quadrupole_splitting_mm_per_s": -1.17, "Vzz_1e21_V_per_m2": -10.8, "asymmetry": 0.4, "Vzz_axis": "along c (along its bonds to Ba and Sr)"}, "Au3": {"isomer_shift_mm_per_s": null, "quadrupole_splitting_mm_per_s": 1.26, "Vzz_1e21_V_per_m2": 11.9, "asymmetry": 0.08, "Vzz_axis": "towards a neighbouring Ba"}}}, "structure": {"cell": {"a": 9.273, "b": 4.671, "c": 13.129, "beta": 90.88}, "sites": [["Ba", "2e", 0.1081, 0.25, 0.1289], ["Ba", "2e", 0.6303, 0.25, 0.1294], ["Ba", "2e", 0.6294, 0.25, 0.6169], ["Sr", "2e", 0.1265, 0.25, 0.6248], ["Au", "2e", 0.1147, 0.25, 0.3796], ["Au", "2e", 0.1337, 0.25, 0.875], ["Au", "2e", 0.6292, 0.25, 0.3722]], "relaxed_in": "r²SCAN", "starting_structure": "a calculated one from the Alexandria database"}, "ground_state": {"method": "r²SCAN", "program": "dft", "energy_above_hull_meV_per_atom": 44, "magnetic_order": "none"}, "notes_on_the_results": {"notes": ["The parameters are for atoms at rest. Velocities are for the γ ray of 77.3 keV. The splitting has the sign of eQVzz, for the ground level's tabulated quadrupole moment Q of +547 mb (Stone, IAEA, INDC(NDS)-0833, 2021). A site's number counts its element's sites in the structure's order.", "At Au1 the isomer shift comes out as +8.56 mm/s.", "At Au1, a coarser mesh of k-points changes the quadrupole splitting by 0.02 mm/s.", "At Au2 the isomer shift comes out as +8.78 mm/s.", "At Au3 the isomer shift comes out as +8.65 mm/s.", "By Löwdin's projections in the DFT code, Au1's d orbitals hold 9.73 electrons, and dxy + dx²−y² − (dxz + dyz)/2 − dz² is 0.00, with z along the axis of Vzz; Au2's d orbitals hold 9.70 electrons, and dxy + dx²−y² − (dxz + dyz)/2 − dz² is −0.02, with z along the axis of Vzz; Au3's d orbitals hold 9.72 electrons, and dxy + dx²−y² − (dxz + dyz)/2 − dz² is +0.02, with z along the axis of Vzz. These counts move charge from anions to cations, so they compare only between sites with like neighbours, and to about 0.03 electron. A positive imbalance makes Vzz more positive, but uneven p orbitals, which aren't counted, often outweigh it.", "The isomer shift is against a source in Pt, from the density at the nucleus by a straight line that is fitted to the measured shifts of 12 sites. It misses those by nearly a fifth of their range, so the shift isn't given as a value."]}, "run_times": {"this_property": ["r²SCAN single point with electric field gradients (14 atoms, 336 k-points): 4.4 min on 16 vCPUs (Intel Xeon).", "r²SCAN single point with electric field gradients on a coarser k-mesh as a check (14 atoms, 168 k-points): 2.3 min on 4 vCPUs (Intel Xeon).", "r²SCAN single point (14 atoms, 168 k-points): 48 s on 16 vCPUs (Intel Xeon).", "Together these used 93 vCPU-minutes."]}}